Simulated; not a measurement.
{"formula": "Ca2Pb3(AsO4)3Cl", "space_group": "P6_3/m", "property": "Bader charges", "method": {"name": "r²SCAN, with Bader's analysis of the density", "program": "our DFT code", "known_error": "In our tests on over 100 crystals, our DFT code's and VASP's mean charges of an element differed by 0.01 e in the median, and by about 0.3 e at most, in perchlorates, where our DFT code's match a calculation with all the electrons."}, "notes": ["A Bader charge is not an oxidation state: in a salt it's usually smaller, and in an alloy it also counts how the atoms share the space.", "Our own script averages the atoms' charges, and gives any maximum of the density on a bond between two like atoms of a non-metal or metalloid to those atoms.", "The values leave out spin–orbit coupling.", "The remaining notes are on the crystal's structure and ground state.", "The gap in r²SCAN is typically 20 to 30% too narrow, by our tests.", "With spin–orbit coupling a gap in r²SCAN is usually too narrow, so it needn't be nearer the real one than the gap without."], "caution": "The crystal's structure or ground state is in some doubt; see the notes after the results.", "values": {"mean_charges_e": {"Ca": 1.67, "Pb": 1.48, "As": 2.78, "O": -1.28, "Cl": -0.74}, "mean_basin_volumes_Å3": {"Ca": 12.1, "Pb": 21.8, "As": 7.8, "O": 15.2, "Cl": 26.1}}, "structure": {"cell": {"a": 10.224, "c": 7.109}, "sites": [["Ca", "4f", "1/3", "2/3", 0.0067], ["Pb", "6h", 0.2612, 0.0238, 0.25], ["As", "6h", 0.4232, 0.392, 0.25], ["O", "6h", 0.1525, 0.6293, 0.25], ["O", "6h", 0.5298, 0.1455, 0.25], ["O", "12i", 0.0889, 0.3655, 0.5603], ["Cl", "2b", 0, 0, 0]], "relaxed_in": "r²SCAN", "starting_structure": "a calculated one from the Materials Project"}, "ground_state": {"method": "r²SCAN", "program": "our DFT code", "energy_above_hull_meV_per_atom": 0, "magnetic_order": "none"}, "notes_on_the_results": {"notes": ["The remaining notes are on the crystal's structure and ground state.", "The ground state's band edges weren't searched for again with spin–orbit coupling, so its gap with that may be too wide."]}, "run_times": {"this_property": ["Our DFT code, r²SCAN single point with Bader charges (42 atoms, 96 k-points): 25 s on 16 vCPUs (AMD EPYC)."]}}